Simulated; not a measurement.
{"formula": "K2RhF6", "space_group": "P-3m1", "property": "lattice thermal conductivity", "of": {"temperature_K": 300}, "method": {"name": "the phonons' Boltzmann equation with three-phonon, four-phonon and isotope scattering but none by spins, and wave-like tunnelling between branches, on forces from r²SCAN", "program": "The DFT code, phono3py 4.13 and FourPhonon 1.3, with our own scripts for the force constants", "known_error": "Our test against measurement left out runs that failed such a check."}, "notes": ["The crystal is taken as perfectly ordered, and any mixing of its elements on one kind of site, as in a solid solution, would usually lower the conductivity, and greatly if their masses differ widely.", "The forces are those of the antiferromagnetic state that was calculated, at 0 K. Heat that the spins carry is left out, and so is their scattering of phonons. That scattering would lower the lattice's part, above all where the spins are disordered. In our test at 300 K, MnF₂, MnO and MnTe, and NiO and Fe₂O₃ with a U, came out at 0.7 to 1.4 times their measured conductivities, but Cr₂O₃ at 3.4 times.", "Wavevectors q are in the reciprocal axes of the conventional cell.", "The remaining notes are on the crystal's structure and ground state.", "r²SCAN can choose the wrong magnetic order, or give one to a crystal that really has none."], "caution": "Some of these results are doubtful; see the notes after them.", "values": {"conductivity_W_per_m_K": null}, "structure": {"cell": {"a": 5.716, "c": 4.61}, "sites": [["K", "2d", "1/3", "2/3", 0.286], ["Rh", "1a", 0, 0, 0], ["F", "6i", 0.1618, 0.8382, 0.7707]], "relaxed_in": "r²SCAN", "starting_structure": "a calculated one from the Materials Project"}, "ground_state": {"method": "r²SCAN", "program": "dft", "energy_above_hull_meV_per_atom": 0, "magnetic_order": "antiferromagnetic"}, "notes_on_the_results": {"notes": ["The conductivity isn't settled, since the fitted force constants miss the harmonic forces by 5.7%, where the limit is 5%. That is a failure of the fit, which in a magnet or a metal can come of the electrons changing their state as the atoms move.", "The fitted force constants miss the cubic forces by 36.2%, where the limit is 25%. That is a failure of the fit, which in a magnet or a metal can come of the electrons changing their state as the atoms move. The solution itself came to 1.16 W/(m K), as a mean over directions. That and the figures below may be far off, and count as no values. The force constants were fitted to the forces in 52 randomly displaced supercells, with Born charges found by perturbation theory with PBEsol+U, on the crystal as relaxed in that, with a U of 3.5 eV on Rh.", "By direction, the solution came to 1.23 W/(m K) in the plane of a and b, and 1.00 along c.", "The heat capacity is 2.48 MJ/(m³ K). In displacements as large as classical thermal motion's, the cubic forces are 20% of the harmonic ones. The strongest bonds set that figure, which says little of a loosely held atom. Over all the modes, most of which carry little heat, the phonons' widths are on average 6.5% of their frequencies, and would be 4.3% without four-phonon scattering. Four-phonon collisions make 21% of the scattering of those that carry the heat.", "Half of the heat is carried by phonons below 59 cm⁻¹, and nine tenths below 293, in a spectrum that reaches 629 and whose widest gap runs from 462 to 538. Half is carried by free paths of over 4.4 nm, in modes that hold 2.3% of the heat capacity. Half is carried by phonons that are faster than 2.0 km/s, and half by those that live longer than 2.4 ps. These medians follow whichever modes still carry the heat, so more scattering can raise them.", "By frequency, in steps of 50 cm⁻¹ from zero, the shares of the heat are 37, 41, 4, 1, 4, 3, 0, 2 and 4%, with 3% above 450. By branch, counted from the lowest at each wavevector, the first 6 carry 16, 30, 27, 2, 2 and 1%, and the other 21 together 21%.", "These are the 8 modes with the largest shares of the heat on this mesh of 1,053 wavevectors, each with its number of equivalent wavevectors, its frequency, speed and lifetime, and their joint share: branch 3 at q = (1/9, 0, 0), ×6, 31 cm⁻¹, 4.1 km/s, 7.9 ps, 5.1%; branch 3 at q = (0, 1/9, 1/13), ×6, 37 cm⁻¹, 3.8 km/s, 6.0 ps, 2.8%; branch 3 at q = (1/9, 1/9, 1/13), ×12, 54 cm⁻¹, 3.5 km/s, 4.1 ps, 2.5%; branch 2 at q = (1/9, 0, 0), ×6, 16 cm⁻¹, 2.2 km/s, 13 ps, 2.5%; branch 3 at q = (1/9, 1/9, 0), ×6, 52 cm⁻¹, 3.6 km/s, 6.1 ps, 2.2%; branch 3 at q = (2/9, 0, 0), ×6, 60 cm⁻¹, 3.6 km/s, 5.3 ps, 1.7%; branch 3 at q = (1/9, 0, 1/13), ×6, 33 cm⁻¹, 3.5 km/s, 4.1 ps, 1.6%; branch 3 at q = (0, 0, 1/13), ×2, 20 cm⁻¹, 3.6 km/s, 8.5 ps, 1.1%. The modes nearest Γ also stand for the longer waves that the mesh misses, so their shares, and those of the lowest frequencies, depend on the mesh. The four-phonon rates are sampled at random, so the lifetime and share of a mode that is scattered mostly that way can be far off.", "It would be 31% higher without four-phonon scattering, the same with one isotope of each element, and the same by relaxation times, which treat every collision as resisting the flow. Tunnelling between modes gives 21% of it, or 0.24 W/(m K), which is left out of the shares of the heat above. Our own correction for the longest sound waves, which phono3py's mesh samples poorly, gives 7% of the conductivity. In grains of 100 nm, whose walls scatter every phonon, it is 1.08 W/(m K), or 93% as much. That includes 0.24 W/(m K) of tunnelling, which was calculated again with the walls' scattering added to the modes' widths. Of the heat in those grains, tunnelling aside, half is carried below 60 cm⁻¹ and nine tenths below 382, and the lowest three branches carry 72%. With tunnelling, the conductivity within such a grain is 1.14 W/(m K) along a, 1.14 along b and 0.96 along c. Tunnelling isn't calculated again for the mean values without four-phonon scattering and with one isotope of each element, but is held at 0.24 W/(m K).", "By the fitted force constants, the lowest optical mode at Γ is 74 cm⁻¹, moving the atoms mostly perpendicular to c, with 100% of its kinetic energy on F; and the lowest mode of the waves that double the cell, at M, is 46 cm⁻¹, moving the atoms mostly along c, with 50% of its kinetic energy on F and 46% on Rh. A mode can be low because its atoms are heavy, so these shares needn't show which atom is held most loosely.", "At 300 K its phonons are strongly damped. Heat then also shifts their frequencies, which is left out, and can change the value by a third or more.", "A separate calculation of its harmonic spectrum, by frozen waves, found no imaginary mode at its own wavevectors.", "The remaining notes are on the crystal's structure and ground state.", "Learned potentials relaxed some other structures of this formula and put them higher, and DFT didn't calculate them, so one may still be lower.", "Without a U, the gap in r²SCAN of a compound with moments on an open d shell can be several times too narrow.", "The ground state leaves out spin–orbit coupling, which is strong on Rh, and can change or remove the moments, and with them the order and any gap."]}, "run_times": {"this_property": ["Drawing of randomly displaced supercells: 2 s on 4 vCPUs (Intel Xeon).", "r²SCAN single point, 56 runs (spin-polarised): from 85 s (54 atoms, 3×3×3 k-mesh) to 11 min (90 atoms, 48 k-points) on 16 vCPUs (AMD EPYC), summing to 3.6 h.", "PBEsol+U single point, 5 runs (18 atoms, spin-polarised): from 6 s (36 k-points, light settings) to 18 s (196 k-points) on 4 vCPUs (AMD EPYC), summing to 51 s.", "PBEsol+U search for the lowest filling of the orbitals, 2 runs (18 atoms, 18 k-points, spin-polarised, light settings): 4 to 34 s each on 4 vCPUs (AMD EPYC).", "PBEsol+U relaxation (18 atoms, 48 k-points, spin-polarised, 6 steps): 17 s on 4 vCPUs (AMD EPYC).", "PBEsol+U single point with band energies, 3 runs (18 atoms, 196 k-points, spin-polarised): from 10 s (bands at 11 k-points) to 13 s (bands at 52 k-points) on 16 vCPUs (AMD EPYC), summing to 35 s.", "PBEsol+U DFPT permittivity and Born charges with their ground state (18 atoms, 144 k-points, further k-points of its own for the field's response, spin-polarised): 44 s on 16 vCPUs (AMD EPYC).", "phono3py and FourPhonon, phonon Boltzmann transport with three-phonon scattering and randomly sampled four-phonon processes, after a fit of force constants to given forces (9 atoms, 1,053 three-phonon q-points): 3.7 min on 16 vCPUs (AMD EPYC).", "Together these used 59 vCPU-hours."]}}